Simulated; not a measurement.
{"formula": "BaCaZn2", "space_group": "P4/mmm", "property": "electric field gradients and quadrupole couplings", "method": {"name": "r²SCAN", "program": "dft", "known_error": "In our tests on 74 crystals, 83 quadrupole couplings of various elements lay typically 10% from the measured ones, and within 25% four times in five, though small ones can be far off."}, "notes": ["The gradients are for atoms at rest. Vzz is the tensor's principal value of largest size. A coupling is the size of eQVzz/h, for the isotope's tabulated quadrupole moment Q (Stone, IAEA, INDC(NDS)-0833, 2021)."], "caution": "Some of these results are doubtful; see the notes after them.", "structure": {"cell": {"a": 3.9, "c": 7.587}, "sites": [["Ba", "1a", 0, 0, 0], ["Ca", "1b", 0, 0, 0.5], ["Zn", "2h", 0.5, 0.5, 0.3021]], "relaxed_in": "r²SCAN", "starting_structure": "a calculated one from the Alexandria database"}, "values": {"sites": {"Ba": {"Vzz_1e21_V_per_m2": -3.9, "asymmetry": 0.0, "isotope": "137Ba", "quadrupole_coupling_size_MHz": 22.3, "highest_NQR_line_MHz": 11.1}, "Ca": {"Vzz_1e21_V_per_m2": 2.15, "asymmetry": 0.0, "isotope": "43Ca", "quadrupole_coupling_size_MHz": 2.12, "highest_NQR_line_MHz": 0.455}, "Zn": {"Vzz_1e21_V_per_m2": -1.52, "asymmetry": 0.01, "Vzz_axis": "along c (towards a neighbouring Zn)", "isotope": "67Zn", "quadrupole_coupling_size_MHz": 4.48, "highest_NQR_line_MHz": 1.34}}}, "ground_state": {"method": "r²SCAN", "program": "dft", "energy_above_hull_meV_per_atom": 59, "magnetic_order": "none"}, "notes_on_the_results": {"notes": ["At Ba and Ca, a coarser mesh of k-points may change the gradient by up to a quarter, or by 0.04 × 10²¹ V/m² where it is small.", "The remaining notes are on the crystal's structure and ground state.", "The crystal's relaxation began in space group Pmmm with 4 atoms in the primitive cell, and ended within 0.03 Å of the higher symmetry of space group P4/mmm."]}, "run_times": {"this_property": ["r²SCAN single point with electric field gradients, 2 runs (4 atoms): 15 s (3,360 k-points) and 22 s (8,778 k-points) on 16 vCPUs (AMD EPYC)."]}}